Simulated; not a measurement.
{"formula": "Ni3(PO4)2·8H2O", "space_group": "C2/m", "property": "magnetic ground state among collinear orders", "method": {"name": "r²SCAN+U+rVV10 (U = 2.4 eV on Ni)", "program": "dft", "known_error": "On oxides and halides with a U in our tests, it told rightly whether a magnet has a net moment or is an antiferromagnet in 158 of 184, missed measured ordered moments by 0.3 μB on average, and gave an order to 10 of 11 that really have none. Its competing phases and elements may have used one too. Put on one zero, their energies agreed within 0.13 meV per atom in nine of ten, but about one magnetic run in fifty ended in another state."}, "notes": ["The moments are spins alone, and a site's is that within a sphere whose radius is about 0.4 of its atom's shortest bond.", "A label such as Ni1 counts that element's sites, in the structure's order.", "In our tests on oxides of divalent Mn or Ni, the gap in r²SCAN with a U was mostly too narrow, by up to 1.8 eV."], "caution": "Some of these results are doubtful; see the notes after them.", "structure": {"cell": {"a": 9.88, "b": 12.878, "c": 4.61, "beta": 104.67}, "sites": [["Ni", "2a", 0, 0, 0], ["Ni", "4g", 0, 0.3871, 0], ["H", "8j", 0.0365, 0.2162, 0.2765], ["H", "8j", 0.1248, 0.0824, 0.6389], ["H", "8j", 0.1287, 0.3018, 0.4839], ["H", "8j", 0.1887, 0.1298, 0.9592], ["P", "4i", 0.3141, 0, 0.3841], ["O", "4i", 0.1557, 0, 0.3818], ["O", "4i", 0.3967, 0, 0.7154], ["O", "8j", 0.0985, 0.1166, 0.8102], ["O", "8j", 0.1031, 0.2727, 0.2798], ["O", "8j", 0.1572, 0.3995, 0.7724]], "relaxed_in": "r²SCAN+U+rVV10 (U = 2.4 eV on Ni)", "starting_structure": "a measured one from the Crystallography Open Database"}, "values": {"magnetic_order": "antiferromagnetic", "kind_of_order_is_decided_in_this_method": true, "net_moment_μB_per_formula_unit": 0.0, "site_moments_μB": {"Ni1": [1.72, -1.72], "Ni2": [1.73, -1.73], "O1": [0.03, -0.03], "O2": [0.05, -0.05]}, "list_of_orders": [{"order": "the ground state's order (spins opposed in none of the Ni2–Ni2 pairs at 2.91 Å, all of the Ni1–Ni1 pairs at 4.61 Å, none of the Ni1–Ni2 pairs at 4.98 Å and none at 5.15 Å)", "energy_meV_per_magnetic_atom": -1.8}, {"order": "spins opposed in none of the Ni2–Ni2 pairs at 2.91 Å, all of the Ni1–Ni1 pairs at 4.61 Å, all of the Ni1–Ni2 pairs at 4.98 Å and none at 5.15 Å", "energy_meV_per_magnetic_atom": -1.6}, {"order": "spins opposed in none of the Ni2–Ni2 pairs at 2.91 Å, all of the Ni1–Ni1 pairs at 4.61 Å, none of the Ni1–Ni2 pairs at 4.98 Å and all at 5.15 Å", "energy_meV_per_magnetic_atom": -0.9}, {"order": "spins opposed in all of the Ni2–Ni2 pairs at 2.91 Å, none of the Ni1–Ni1 pairs at 4.61 Å, all of the Ni1–Ni2 pairs at 4.98 Å and half at 5.15 Å", "energy_meV_per_magnetic_atom": -0.5}, {"order": "parallel spins", "energy_meV_per_magnetic_atom": 0}]}, "ground_state": {"method": "r²SCAN+U+rVV10", "program": "dft", "energy_above_hull_meV_per_atom": 0}, "notes_on_the_results": {"notes": ["By their coarse meshes of k-points, the list's energies can be several meV off.", "Spins are parallel out to 2.91 Å, and opposed in all of the Ni1–Ni1 pairs at 4.61 Å and in all of the Ni2–Ni2 pairs at 4.61 Å. The spins form alternating (001) layers, 4.5 Å apart.", "This is the lowest state found from 14 collinear starts. The list's distances and energies, per Ni, are from rougher runs with fewer k-points, on the structure relaxed from parallel spins. With the full k-points, and relaxed only where that promised a gain, this state lies 1.8 meV per Ni below parallel spins. Relaxing this order promised next to no gain, so its structure is the one to which the parallel start relaxed. The list leaves out further states, from −0.6 up."]}}